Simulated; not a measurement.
{"material": "amorphous In₅₁Sn₂₄Si₁₄Ga₁₁ oxide", "family": "amorphous oxide semiconductors", "design": {"base": "In", "second": "Ga", "second_percent": 11, "third": "Sn", "third_percent": 24, "fourth": "Si", "fourth_percent": 14}, "nominal_atomic_percent": {"Ga": 4.09, "In": 18.96, "O": 62.83, "Si": 5.2, "Sn": 8.92}, "method": "One cell of this glass, which learned potentials quenched from the melt and DFT then relaxed. One cell's values scatter about the glass's. Springs kept the hot anions from pairing. So fast a quench leaves more disorder than a real glass has, and the composition may really crystallise or unmix. VASP then calculated the cells in r²SCAN+rVV10 at one k-point, without spin. A cell counts as relaxed if no force is over 0.15 eV/Å. A learned potential proposes how the ions follow a strain or a field, and directions in which it slides are pinned. That can leave one cell's modulus a fifth too high. The moduli are Voigt's averages, an upper bound. Neighbours are counted within 1.32 times the cation's usual distance to its three nearest anions, and their means are over the cations. The mean bond length averages each kind of bond's median. The formation energy is from the elements' crystals and molecules, whose runs had their own cutoff and k-meshes, with no correction. The electrons' responses are plain r²SCAN's. The spectrum is of independent electrons on a finer mesh, with the empty bands raised by HSE06's shift. Tauc's line is fitted where α is 30,000 to 200,000 per cm, and no gap is given where it ends well below the cells' lowest transitions. The index is at 633 nm, from ε∞ in a finite field, with that spectrum's dispersion.", "check_against_measurements": {"summary": "Against measurements on dense films and bulk glasses of oxides and oxynitrides, this method's mean error, and its root-mean-square error in a change, were: density 1% low and 5% (45 cases); Young's modulus 18% low and 21% (29 cases); index 1% high and 3% (34 cases); dielectric constant κ 3% low and 37% (76 cases); Tauc gap 13% low and 23% (31 cases, and 1 with no value). Over amorphous materials of all sorts, they were 1% high and 2% for 50 bond lengths, and 1% high and 13% for 53 coordination numbers. No formation energy or thermal conductivity was compared.", "properties": {"density": {"bar": "met", "least_change_taken_as_resolved": "12%"}, "Young's modulus": {"bar": "missed, with an error in a change of 21% (23% among films), against a bar of 11% and 64% for predicting no change", "least_change_taken_as_resolved": "26%"}, "refractive index": {"bar": "missed, with an error in a change of 4.1% among films, against a bar of 3.5% and 19% for predicting no change", "least_change_taken_as_resolved": "7%"}, "dielectric constant κ": {"bar": "missed, with an error in a change of 37% (45% among films), against a bar of 15% and 90% for predicting no change", "least_change_taken_as_resolved": "57%"}, "mean bond length": {"bar": "missed, with an error in a change of 2.7% among films, against a bar of 2% and 22% for predicting no change", "least_change_taken_as_resolved": "4%"}, "mean coordination number": {"bar": "missed, with an error in a change of 13% (15% among films), against a bar of 10% and 69% for predicting no change", "least_change_taken_as_resolved": "17%"}}}, "atoms_in_the_cell": {"Ga": 4, "In": 18, "O": 61, "Si": 6, "Sn": 8}, "density_g_per_cm3": 5.912, "youngs_modulus_gpa": 94.666, "mean_coordination": 5.361, "mean_bond_length_angstrom": 2.039, "formation_energy_ev_per_atom": -2.003, "bulk_modulus_gpa": 101.275, "shear_modulus_gpa": 35.212, "failures": [], "structure_from_the_learned_potential": {"cubic_cell_side_angstrom": 10.777, "positions_angstrom": {"Ga": [[1.805, 8.412, 2.532], [10.209, 7.048, 4.504], [2.151, 8.1, 6.65], [1.492, 5.033, 6.277]], "In": [[8.226, 4.812, 10.204], [6.765, 0.476, 4.209], [10.697, 6.412, 1.171], [8.913, 9.618, 6.752], [1.236, 0.969, 8.112], [0.682, 2.945, 0.727], [10.478, 6.367, 8.115], [2.878, 0.315, 0.324], [7.592, 6.311, 2.505], [7.872, 9.542, 1.738], [5.682, 2.704, 0.39], [10.771, 9.155, 10.137], [1.445, 2.516, 4.729], [8.791, 1.07, 10.126], [2.636, 4.384, 9.519], [3.9, 5.953, 4.469], [5.083, 6.098, 0.719], [4.227, 1.927, 6.712]], "O": [[6.131, 2.715, 7.121], [3.881, 3.839, 0.42], [6.528, 5.35, 7.37], [6.679, 4.501, 1.342], [6.451, 3.818, 9.482], [9.112, 5.051, 1.722], [2.098, 3.157, 2.475], [7.001, 6.513, 10.358], [8.545, 2.774, 6.885], [9.153, 9.646, 8.864], [10.717, 6.1, 5.995], [1.089, 0.939, 1.165], [7.375, 1.651, 0.948], [10.186, 1.886, 8.605], [6.073, 10.355, 2.42], [4.757, 2.927, 2.551], [2.568, 6.523, 5.921], [7.262, 8.756, 5.811], [1.455, 5.2, 8.104], [8.909, 7.782, 1.88], [0.44, 0.803, 4.421], [0.025, 10.587, 6.664], [0.276, 3.377, 6.488], [4.997, 9.977, 4.769], [7.227, 2.686, 3.597], [9.723, 7.154, 10.03], [5.315, 7.185, 5.58], [3.657, 6.361, 10.012], [8.559, 7.261, 7.576], [4.178, 9.309, 10.393], [1.732, 10.191, 9.504], [8.637, 10.758, 3.286], [2.606, 4.121, 5.087], [9.636, 10.447, 0.694], [7.106, 9.581, 10.571], [5.847, 7.472, 2.169], [10.144, 2.458, 2.564], [3.292, 7.739, 3.435], [4.189, 3.874, 8.013], [3.759, 5.393, 2.384], [1.392, 8.064, 0.582], [9.5, 4.527, 8.497], [1.995, 9.41, 5.436], [4.689, 1.108, 10.343], [4.951, 0.103, 7.526], [1.968, 2.313, 9.735], [3.65, 8.489, 7.648], [5.635, 4.699, 4.432], [0.55, 9.545, 3.267], [7.274, 1.032, 8.724], [8.385, 6.352, 4.472], [5.184, 1.96, 4.837], [3.083, 9.886, 2.063], [9.309, 3.057, 0.064], [7.543, 0.521, 6.165], [1.048, 4.909, 0.239], [0.62, 6.866, 3.097], [1.164, 7.944, 8.316], [6.267, 8.749, 8.311], [2.322, 1.518, 6.455], [10.121, 8.773, 5.221]], "Si": [[3.465, 3.852, 2.031], [7.411, 1.707, 7.236], [9.913, 3.192, 7.625], [5.797, 4.097, 8.014], [0.532, 10.004, 5.098], [5.687, 3.197, 3.909]], "Sn": [[10.472, 0.432, 2.524], [5.619, 10.369, 9.406], [2.854, 8.133, 9.53], [8.373, 3.126, 1.97], [7.216, 6.701, 6.074], [7.851, 8.048, 9.391], [4.671, 9.071, 2.971], [5.277, 9.052, 6.512]]}}, "structure_relaxed_by_dft": {"cubic_cell_side_angstrom": 10.763, "positions_angstrom": {"Ga": [[1.8, 8.401, 2.531], [10.221, 6.991, 4.51], [2.119, 8.103, 6.627], [1.501, 4.996, 6.284]], "In": [[8.218, 4.835, 10.177], [6.759, 0.49, 4.199], [10.675, 6.408, 1.165], [8.899, 9.597, 6.728], [1.229, 0.97, 8.076], [0.676, 2.938, 0.725], [10.453, 6.358, 8.088], [2.864, 0.326, 0.307], [7.577, 6.308, 2.522], [7.85, 9.524, 1.736], [5.681, 2.705, 0.393], [10.753, 9.144, 10.11], [1.503, 2.49, 4.702], [8.776, 1.077, 10.127], [2.629, 4.376, 9.518], [3.89, 5.956, 4.458], [5.082, 6.136, 0.724], [4.218, 1.943, 6.703]], "O": [[6.128, 2.723, 7.117], [3.85, 3.795, 0.424], [6.534, 5.349, 7.374], [6.672, 4.52, 1.336], [6.459, 3.806, 9.477], [9.117, 5.049, 1.784], [2.099, 3.148, 2.517], [6.963, 6.513, 10.322], [8.548, 2.759, 6.87], [9.136, 9.63, 8.848], [10.645, 5.971, 5.983], [1.09, 0.941, 1.173], [7.375, 1.647, 0.962], [10.158, 1.858, 8.613], [6.06, 10.378, 2.397], [4.765, 2.936, 2.555], [2.457, 6.543, 5.81], [7.241, 8.745, 5.782], [1.487, 5.253, 8.106], [8.893, 7.764, 1.844], [0.457, 0.802, 4.397], [0.01, 10.588, 6.64], [0.332, 3.321, 6.528], [4.992, 9.978, 4.757], [7.232, 2.693, 3.593], [9.691, 7.107, 10.014], [5.277, 7.169, 5.606], [3.641, 6.353, 10.018], [8.537, 7.255, 7.56], [4.175, 9.284, 10.378], [1.732, 10.178, 9.476], [8.627, 10.716, 3.299], [2.683, 4.08, 5.14], [9.625, 10.426, 0.692], [7.091, 9.574, 10.558], [5.857, 7.506, 2.169], [10.126, 2.441, 2.555], [3.308, 7.736, 3.408], [4.182, 3.878, 8.024], [3.763, 5.391, 2.373], [1.391, 8.053, 0.569], [9.504, 4.509, 8.49], [2.028, 9.44, 5.425], [4.687, 1.108, 10.341], [4.914, 0.104, 7.525], [1.954, 2.304, 9.699], [3.636, 8.433, 7.634], [5.657, 4.729, 4.409], [0.528, 9.519, 3.271], [7.256, 1.033, 8.721], [8.367, 6.352, 4.473], [5.187, 1.974, 4.838], [3.061, 9.9, 2.053], [9.294, 3.082, 0.064], [7.517, 0.512, 6.163], [1.058, 4.9, 0.258], [0.634, 6.839, 3.083], [1.124, 7.961, 8.29], [6.258, 8.744, 8.286], [2.336, 1.458, 6.411], [10.172, 8.705, 5.268]], "Si": [[3.462, 3.844, 2.036], [7.401, 1.704, 7.23], [9.91, 3.168, 7.627], [5.792, 4.1, 8.015], [0.546, 9.993, 5.088], [5.696, 3.211, 3.911]], "Sn": [[10.452, 0.423, 2.519], [5.608, 10.361, 9.392], [2.838, 8.118, 9.51], [8.37, 3.139, 1.97], [7.19, 6.698, 6.061], [7.833, 8.044, 9.372], [4.657, 9.1, 2.954], [5.251, 9.052, 6.501]]}}, "run_times": ["melt and quench on the learned potential PET-MAD-S 1.6 (with VASP's single points, to correct its pressure), 6 runs (97 to 102 atoms): 3,008 to 4,513 s each on 16 vCPUs (AMD EPYC, Intel Xeon).", "r²SCAN+rVV10 relaxation in VASP, 6 runs (97 to 102 atoms): 1,800 to 6,717 s each on 16 vCPUs (AMD EPYC, Intel Xeon).", "r²SCAN response to a field in VASP, 4 runs (97 to 102 atoms): 1,158 to 2,546 s each on 16 vCPUs (AMD EPYC, Intel Xeon).", "r²SCAN+rVV10 force constants in VASP, 4 runs (97 to 102 atoms): 1,155 to 2,701 s each on 16 vCPUs (AMD EPYC, Intel Xeon).", "r²SCAN+rVV10 elastic constants in VASP, 6 runs (97 to 102 atoms): 2,497 to 4,366 s each on 16 vCPUs (AMD EPYC, Intel Xeon).", "HSE06 levels in VASP, 4 runs (97 to 102 atoms): 277 to 348 s each on 16 vCPUs (AMD EPYC, Intel Xeon).", "r²SCAN optical spectrum in VASP, 4 runs (97 to 102 atoms): 1,439 to 2,648 s each on 16 vCPUs (AMD EPYC, Intel Xeon)."]}